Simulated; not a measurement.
{"formula": "Np2C3", "space_group": "I-43d", "property": "a calculation that gave no result", "of": {"calculation": "the Boltzmann equation for a magnet"}, "method": {"name": "An attempt at harmonic phonons and their coupling to each spin's electrons by linear response in PBEsol, without spin–orbit coupling, and then at the Boltzmann equation", "program": "dft"}, "notes": ["The remaining notes are on the crystal's structure and ground state.", "A partly filled 5f shell has several states in r²SCAN, and a calculation can end in one that is up to 0.1 eV per atom above the lowest, with another gap and another ranking of the magnetic orders. In our tests, r²SCAN's volumes for metals with moments on uranium, plutonium or americium ran from 6% too small to 15% too large.", "The ground state's moments on neptunium are the spins alone, without the orbital moments that spin–orbit coupling brings. The real moments on neptunium, and their order, may be quite different, and in many such metals they vanish.", "DFT can miss strong correlation in the 5f bands of neptunium, so the real states at the Fermi level may be quite different.", "r²SCAN can give a metal moments that are too large, or that the real one lacks, and can choose the wrong order."], "caution": "The crystal's structure or ground state is in some doubt; see the notes after the results.", "structure": {"cell": {"a": 8.235}, "sites": [["Np", "16c", 0.0481, 0.0481, 0.0481], ["C", "24d", 0.291, 0, 0.25]], "relaxed_in": "r²SCAN", "starting_structure": "a calculated one from the Materials Project"}, "ground_state": {"method": "r²SCAN", "program": "dft", "energy_above_hull_meV_per_atom": 0, "magnetic_order": "antiferromagnetic"}, "notes_on_the_results": {"notes": ["No value is given. The calculation needed more memory than a run is given here. For the linear response, the crystal was first relaxed again in PBEsol, where its volume is 10.6% smaller. The moments within its atoms' spheres are 25% below the ground state's. PBEsol treats the f electrons of Np as ordinary band electrons, which is wrong where they are nearly localised.", "The remaining notes are on the crystal's structure and ground state.", "In its magnetic order, a distortion strains the crystal by up to 0.8% and shifts atoms by up to 0.03 Å, which is averaged out in the structure that is given."]}, "run_times": {"this_calculation": ["PBEsol single point (20 atoms, 32 k-points, spin-polarised): 1.9 min on 4 vCPUs (Intel Xeon).", "PBEsol single point (20 atoms, 392 k-points, spin-polarised): 1.8 min on 16 vCPUs (AMD EPYC).", "PBEsol relaxation (20 atoms, 192 k-points, spin-polarised, 10 steps): 14 min on 16 vCPUs (Intel Xeon).", "PBEsol DFPT electron–phonon coupling with its ground state and Boltzmann resistivity, out of memory (20 atoms, 108 k-points, 4-point q-mesh, spin-polarised): 5.3 h on 60 vCPUs (Intel Xeon).", "Together these used 323 vCPU-hours."]}}